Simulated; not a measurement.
{"reaction": "Hf(OH)(OMe)3 → Hf(OH)(OMe)2 + OMe", "what": "Loss of OMe from hydroxotrimethoxohafnium as a radical, in the gas", "ligands": {"OH": "hydroxo", "OMe": "methoxo"}, "about": "Each species is calculated as one uncharged molecule in vacuum, in its lowest form found, whatever its form in a real solid, liquid or vapour. Molecules are chosen to fill series, and some have never been made.", "series": ["Loss of OMe from M(OH)(OMe)3 as a radical, in the gas", "Loss of X from Hf(OH)X3 as a radical, in the gas", "Loss of OMe from Hf(OMe)3Z as a radical, in the gas"], "method": {"program": "The DFT code, in Gaussian basis sets, with all electrons and scalar relativity (X2C).", "structures": "Shapes, conformers and spins were searched with the learned potential OrbMol-v2. The lowest few of each spin were then relaxed in PBE0-D3(BJ), which also gave the harmonic vibrations. That used x2c-TZVPPall on C and H, and the energies' basis on other atoms.", "energies": "Single points on those structures, each with a search for lower electronic states, in x2c-TZVPPall (quadruple zeta from K on) with added diffuse functions, and with no counterpoise correction. Open shells are unrestricted, and so is a singlet where that lowers it. Each species has the spin that is lowest in ωB97M-V, which is the main method. ωB97M(2) is a double hybrid. Its second-order term can fail badly for a partly filled d shell, above all in the first row.", "CCSD(T)": "On restricted Hartree–Fock orbitals, in x2c-TZVPPall, plus MP2's change on going to x2c-QZVPPall with added diffuse functions. Hf to Hg instead have cc-pwCVTZ-PP and cc-pwCVQZ-PP, with core potentials. The valence is correlated, with any shells just under it, and the rest is frozen. It isn't extrapolated to a complete basis.", "thermal_terms": "An ideal gas at 1 bar, of rigid rotors with PBE0-D3(BJ)'s unscaled harmonic vibrations. The entropy of modes under about 100 cm⁻¹ is damped by Grimme's formula. Only one conformer counts, so entropies and free energies of floppy molecules are rough. All the methods share these terms, and the spin–orbit shift.", "charges_and_bond_orders": "Intrinsic charges and spin populations come from the DFT code's own form of intrinsic atomic orbitals, and bond orders are Wiberg–Mayer indices in similar orbitals.", "spin_orbit_coupling": "Its shift is that of self-consistent two-component PBE0, in a triple-zeta basis with spin–orbit core potentials on heavy atoms. A light degenerate radical has its first-order lowering instead, and a free F, Cl or Br atom has its hydride's shift plus that lowering (an atom's from the DFT code's built-in PBE atom)."}, "check_against_measurements": "This reaction counts as unchecked, as the check had too few cases like it. On 30 measured transition metals' bond enthalpies (nearly all to F, Cl or methyl, and none of them to Zr or Hf), ωB97M-V is off by a mean of 18 kJ/mol (4.8%), and passes the marks that were set beforehand.", "check_of_the_search": "Of 139 random reactions that were searched again, with 2.5 times the effort and other random starts, 0 of 263 species and 2 of 32 saddles came out over 4 kJ/mol lower. The largest fall in a barrier was 41 kJ/mol (13%). The reaction enthalpies moved by a mean of 0.1 kJ/mol (0.04%). That leaves out 1 whose repeat hadn't ended.", "products_less_reactants": {"enthalpy_at_298_K_kJ_per_mol": {"ωB97M-V": 482.7, "PBE0-D3(BJ)": 462.5, "r²SCAN-D4": 460.0, "ωB97M(2)": 485.2, "CCSD(T)": 495.8}, "agreement": "The 5 values agree on its sign. They span 36 kJ/mol, or 7% of ωB97M-V's.", "its_parts_kJ_per_mol": {"ωB97M-V electronic energy": 496.0, "spin–orbit shift": -0.8, "PBE0-D3(BJ) zero-point energy": -12.7, "heating to 298 K": 0.2}, "PBE0-D3(BJ)_entropy_at_298_K_J_per_mol_K": 163, "ωB97M-V_Gibbs_energy_at_1_bar_kJ_per_mol": {"298 K": 434, "500 K": 397, "700 K": 360}, "D3(BJ)_dispersion's_part_of_PBE0's_value_kJ_per_mol": 6.8}, "the_broken_bond_in_PBE0-D3(BJ)": {"ligand": "OMe", "distances_Å": {"Hf–O": 1.913}, "bond_order": 0.97, "relaxed_force_constant_N_per_m": 408, "ligand's_intrinsic_charge_e": -0.39, "ligand's_Bader_charge_e": -0.67, "electronic_energy_to_part_the_unrelaxed_fragments_kJ_per_mol": 505, "their_relaxation_afterwards_kJ_per_mol": {"the rest": -26, "the ligand": -5}}, "ceilings_on_the_rate": {"method": "A rough ceiling, as no path was searched: the equilibrium constant, times the rate at which the two products would rejoin if every collision of hard spheres 5 Å across did so, and at most kT/h. A barrier to rejoining, a change of spin or the need to line up makes the real rate lower, perhaps by powers of ten. It's the forward rate alone, in the high-pressure limit, so a small molecule at a reactor's pressure can be far slower, and a surface far faster. The rates aren't checked against measurements, and an error of 10 kJ/mol changes one 8-fold at 300 °C. The methods share their entropies, whose error can be tenfold too, and isn't in the spread.", "200 °C": {"log10_of_the_rate_per_s": {"ωB97M-V": -34.5, "PBE0-D3(BJ)": -32.3, "r²SCAN-D4": -32.0, "ωB97M(2)": -34.8, "CCSD(T)": -36.0}, "spread_across_methods_in_powers_of_ten": 4.0, "in_ωB97M-V": {"set_by": "the products' parting", "ΔH_kJ_per_mol": 481, "log10_of_the_prefactor_of_exp(−ΔH/RT)_per_s": 18.6}}, "300 °C": {"log10_of_the_rate_per_s": {"ωB97M-V": -25.2, "PBE0-D3(BJ)": -23.3, "r²SCAN-D4": -23.1, "ωB97M(2)": -25.4, "CCSD(T)": -26.4}, "spread_across_methods_in_powers_of_ten": 3.3, "in_ωB97M-V": {"set_by": "the products' parting", "ΔH_kJ_per_mol": 480, "log10_of_the_prefactor_of_exp(−ΔH/RT)_per_s": 18.6}}, "400 °C": {"log10_of_the_rate_per_s": {"ωB97M-V": -18.6, "PBE0-D3(BJ)": -17.0, "r²SCAN-D4": -16.8, "ωB97M(2)": -18.8, "CCSD(T)": -19.6}, "spread_across_methods_in_powers_of_ten": 2.8, "in_ωB97M-V": {"set_by": "the products' parting", "ΔH_kJ_per_mol": 479, "log10_of_the_prefactor_of_exp(−ΔH/RT)_per_s": 18.6}}}, "species": [{"species": "Hf(OH)(OMe)3", "name": "hydroxotrimethoxohafnium", "formula": "C3H10HfO4", "spin": "singlet", "starts_relaxed": {"by the learned potential": 32, "by DFT, until clearly higher": 1}, "in_PBE0-D3(BJ)": {"bonds_to_the_centre": [{"ligand": "OH", "count": 1, "distances_Å": {"Hf–O": 1.934}, "bond_order": 0.96, "relaxed_force_constant_N_per_m": 250, "ligand's_intrinsic_charge_e": -0.43}, {"ligand": "OMe", "count": 3, "distances_Å": {"Hf–O": 1.913}, "bond_order": 0.97, "relaxed_force_constant_N_per_m": 408, "ligand's_intrinsic_charge_e": -0.39}], "angles_degrees": {"O–Hf–O": [108, 109, 110]}, "centre's_charge_e": {"intrinsic": 1.6, "Bader": 2.7}, "dipole_moment_D": 0.73, "highest_filled_level_eV": -7.57, "orbital_gap_eV": 7.24, "zero_point_energy_kJ_per_mol": 356.3, "entropy_at_298_K_J_per_mol_K": 524, "strongest_harmonic_infrared_bands_[cm⁻¹,km/mol]": [[492, 198], [1228, 1384], [3004, 366], [3070, 239], [4034, 176]], "atoms_Å": "Hf 0.000 0.000 0.000; O -0.523 0.358 -1.827; H -1.144 0.663 -2.478; C -1.215 -2.911 0.960; O -0.721 -1.680 0.563; H -1.836 -2.809 1.856; H -1.828 -3.357 0.170; H -0.398 -3.603 1.189; C 3.294 -0.101 0.097; O 1.911 -0.054 0.078; H 3.646 -1.055 0.505; H 3.703 0.705 0.716; H 3.701 0.007 -0.915; C -1.077 2.315 2.081; O -0.664 1.371 1.156; H -1.603 1.840 2.915; H -0.220 2.864 2.487; H -1.755 3.039 1.618"}}, {"species": "Hf(OH)(OMe)2", "name": "hydroxodimethoxohafnium", "formula": "C2H7HfO3", "spin": "doublet", "⟨S²⟩_in_ωB97M-V": 0.751, "starts_relaxed": {"by the learned potential": 32, "by DFT, until clearly higher": 1}, "in_PBE0-D3(BJ)": {"bonds_to_the_centre": [{"ligand": "OH", "count": 1, "distances_Å": {"Hf–O": 1.915}, "bond_order": 1.01, "relaxed_force_constant_N_per_m": 410, "ligand's_intrinsic_charge_e": -0.41}, {"ligand": "OMe", "count": 2, "distances_Å": {"Hf–O": 1.906}, "bond_order": 1.02, "relaxed_force_constant_N_per_m": 414, "ligand's_intrinsic_charge_e": -0.38}], "angles_degrees": {"O–Hf–O": [119, 120]}, "centre's_charge_e": {"intrinsic": 1.16, "Bader": 2.09}, "centre's_intrinsic_spin_population": 1.04, "dipole_moment_D": 0.09, "highest_filled_level_eV": -4.51, "orbital_gap_eV": 3.18, "zero_point_energy_kJ_per_mol": 248.1, "entropy_at_298_K_J_per_mol_K": 454, "strongest_harmonic_infrared_bands_[cm⁻¹,km/mol]": [[682, 153], [1223, 709], [1254, 188], [3012, 220], [4043, 206]], "atoms_Å": "Hf 0.000 0.000 0.000; O 1.022 -1.117 -1.173; H 1.529 -1.663 -1.762; C -1.094 2.934 -1.020; O -0.638 1.695 -0.593; H -2.175 2.908 -1.189; H -0.608 3.227 -1.956; H -0.885 3.703 -0.269; C -0.665 -0.995 3.068; O -0.385 -0.573 1.777; H -0.130 -1.921 3.300; H -1.737 -1.179 3.187; H -0.367 -0.234 3.796"}}, {"species": "OMe", "name": "methoxyl radical", "formula": "CH3O", "smiles": "C[O]", "spin": "doublet", "⟨S²⟩_in_ωB97M-V": 0.754}], "run_times": ["search over shapes, conformers and spins, with the learned potential OrbMol-v2, 3 runs (5 to 18 atoms): 16 to 110 s each on 4 vCPUs (AMD EPYC).", "PBE0-D3(BJ) relaxations and vibrations, in the DFT code, 2 runs (13 to 18 atoms): 213 to 322 s each on 8 vCPUs (AMD EPYC).", "single points in four functionals, with PBE0's charges and bond orders, in the DFT code, 2 runs (13 to 18 atoms): 90 to 181 s each on 8 vCPUs (AMD EPYC).", "PBE0-D3(BJ) relaxations and vibrations, in the DFT code (5 atoms): 26 s on 4 vCPUs (AMD EPYC).", "single points in four functionals, with PBE0's charges and bond orders, in the DFT code (5 atoms): 17 s on 4 vCPUs (AMD EPYC).", "PBE0 single points without and with spin–orbit coupling, in the DFT code (18 atoms): 9 s on 8 vCPUs (AMD EPYC).", "CCSD(T) in a triple-zeta basis, and MP2 in a quadruple-zeta one, in the DFT code (18 atoms): 240 s on 32 vCPUs (AMD EPYC).", "PBE0 single points without and with spin–orbit coupling, in the DFT code, 2 runs (5 to 13 atoms): 7 to 91 s each on 4 vCPUs (AMD EPYC).", "CCSD(T) in a triple-zeta basis, and MP2 in a quadruple-zeta one, in the DFT code (13 atoms): 972 s on 16 vCPUs (AMD EPYC).", "CCSD(T) in a triple-zeta basis, and MP2 in a quadruple-zeta one, in the DFT code (5 atoms): 16 s on 4 vCPUs (AMD EPYC).", "PBE0-D3(BJ) single points of the two unrelaxed fragments, in the DFT code (13 atoms): 18 s on 8 vCPUs (AMD EPYC)."]}